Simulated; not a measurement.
{"formula": "Ba2PbUS6", "space_group": "C2/m", "property": "electric field gradients and quadrupole couplings", "method": {"name": "r²SCAN+rVV10", "program": "dft", "known_error": "In our tests on 74 crystals, 83 quadrupole couplings of various elements lay typically 10% from the measured ones, and within 25% four times in five, though small ones can be far off."}, "notes": ["The gradients are for atoms at rest. Vzz is the tensor's principal value of largest size. A coupling is the size of eQVzz/h, for the isotope's tabulated quadrupole moment Q (Stone, IAEA, INDC(NDS)-0833, 2021). A site's number counts its element's sites in the structure's order.", "Spin–orbit coupling is left out, which can move the gradients at and beside Pb and U. In our tests it moved some heavy elements' by next to nothing, and Bi's in Bi₂Se₃ by over half.", "We haven't compared a gradient at Pb with measurement, so the known error doesn't cover it.", "The remaining notes are on the crystal's structure and ground state.", "Without spin–orbit coupling, the gap in r²SCAN+rVV10 of a compound of Pb, Bi or Po can be far wider than the real one, as it is in PbTe and Bi₂Te₃.", "With spin–orbit coupling a gap in r²SCAN+rVV10 is usually too narrow, so it needn't be nearer the real one than the gap without."], "caution": "Some of these results are doubtful; see the notes after them.", "structure": {"cell": {"a": 12.556, "b": 7.213, "c": 7.55, "beta": 124.56}, "sites": [["Ba", "4i", 0.2472, 0, 0.7344], ["Pb", "2a", 0, 0, 0], ["U", "2d", 0, 0.5, 0.5], ["S", "4i", 0.2683, 0, 0.1671], ["S", "8j", 0.0604, 0.2569, 0.3284]], "relaxed_in": "r²SCAN+rVV10", "starting_structure": "a calculated one from the Alexandria database"}, "values": {"sites": {"Ba": {"Vzz_1e21_V_per_m2": -6.39, "asymmetry": 0.77, "isotope": "137Ba", "quadrupole_coupling_size_MHz": 36.4, "highest_NQR_line_MHz": 19.9}, "Pb": {"Vzz_1e21_V_per_m2": 3.41, "asymmetry": 0.78}, "U": {"Vzz_1e21_V_per_m2": null}, "S1": {"Vzz_1e21_V_per_m2": 3.03, "asymmetry": 0.77, "Vzz_axis": "towards a neighbouring Pb", "isotope": "33S", "quadrupole_coupling_size_MHz": 5.09, "highest_NQR_line_MHz": 2.79}, "S2": {"Vzz_1e21_V_per_m2": 2.95, "asymmetry": 0.2, "Vzz_axis": "towards a neighbouring Pb", "isotope": "33S", "quadrupole_coupling_size_MHz": 4.95, "highest_NQR_line_MHz": 2.49}}}, "ground_state": {"method": "r²SCAN+rVV10", "program": "dft", "energy_above_hull_meV_per_atom": 27, "magnetic_order": "none"}, "notes_on_the_results": {"notes": ["In 10²¹ V/m², Vzz comes out as +7.7 (asymmetry 0.99) at U. That isn't given as a value, since the f shell may be partly filled, and this calculation can't be relied on for which of its orbitals are filled.", "By Löwdin's projections, S1's p orbital along the axis of Vzz holds 1.43 electrons, and the two across it 1.58 each on average; S2's p orbital along the axis of Vzz holds 1.43 electrons, and the two across it 1.57 each on average. These counts move charge from anions to cations, so they compare only between sites with like neighbours, and to about 0.03 electron. In our tests an imbalance of under 0.2 electron followed the gradient poorly.", "Where the asymmetry is near 1, Vzz's sign and axis say little."]}, "run_times": {"this_property": ["r²SCAN+rVV10 single point with electric field gradients (10 atoms, 5×5×5 k-mesh): 65 s on 4 vCPUs (Intel Xeon).", "r²SCAN+rVV10 single point (10 atoms, 5×5×5 k-mesh): 63 s on 4 vCPUs (Intel Xeon).", "Together these used 8.5 vCPU-minutes."]}}